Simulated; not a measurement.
{"formula": "Bi6MgNb3O18", "space_group": "P1", "property": "surface energy and band edges", "of": {"face": "(1 0 0)", "terminations": ["O, with Bi at 0.32 Å, O at 0.64 Å and NbO2 at 0.78 Å beneath it as cut", "O, with Bi at 0.16 Å beneath it as cut"]}, "method": {"name": "r²SCAN on a slab, with HSE06 for the band edges that are marked so", "program": "dft", "known_error": "Magnets with a gap are untested, and on ten faces of other crystals ionisation energies were on average 0.8 eV too low in r²SCAN and 0.4 eV off in HSE06, and up to 1.7 and 1.1 too low."}, "notes": ["The slab was started in the crystal's magnetic order, and no other was tried at the face.", "The band edges given are the crystal's own.", "The surface stress is rough: in our test on one face of a metal, it went from 0.8 to 1.9 N/m with the mesh and the thickness.", "The slab's two sides differ, so its energy and stress are their means, and any pair of numbers is in the order of the terminations.", "The slab's atoms weren't shaken in DFT, so any distortion that orders the orbitals at the face may have been missed. In our tests with a U on six faces whose ions have a choice of orbitals, shaking lowered two surface energies, by 12 and 23%.", "The slab is bare and stoichiometric. A learned potential (PET-OMat) chose its cut and starting positions, from which r²SCAN relaxed it, with its middle held. A reconstruction may have been missed.", "The remaining notes are on the crystal's structure and ground state.", "r²SCAN can choose the wrong magnetic order, or give one to a crystal that really has none."], "caution": "Some of these results are doubtful; see the notes after them.", "values": {"mean_surface_energy_J_per_m2": 0.82, "ionisation_energy_eV": [6.48, 5.81], "electron_affinity_eV": [6.19, 5.52], "ionisation_energy_hse06_eV": [7.1, 6.17], "electron_affinity_hse06_eV": [6.24, 5.31], "work_function_eV": [6.35, 5.68], "mean_tensile_surface_stress_averaged_over_directions_N_per_m": -0.3, "outer_atoms_move_out_from_slab_middle_A": [{"O": -0.15}, {"O": -0.06}]}, "structure": {"cell": {"a": 5.419, "b": 5.507, "c": 13.266, "alpha": 90.53, "beta": 101.63, "gamma": 89.78}, "sites": [["Bi", "1a", 0, 0, 0], ["Bi", "1a", 0.0309, 0.5197, 0.196], ["Bi", "1a", 0.2471, 0.5107, 0.623], ["Bi", "1a", 0.4319, 0.4578, 0.9973], ["Bi", "1a", 0.5773, 0.9964, 0.1995], ["Bi", "1a", 0.7494, 0.0205, 0.6192], ["Mg", "1a", 0.332, 0.072, 0.7781], ["Nb", "1a", 0.1611, 0.0618, 0.434], ["Nb", "1a", 0.6564, 0.5651, 0.4313], ["Nb", "1a", 0.8243, 0.5766, 0.7821], ["O", "1a", 0.0106, 0.3143, 0.7251], ["O", "1a", 0.0915, 0.7856, 0.7218], ["O", "1a", 0.2338, 0.2763, 0.103], ["O", "1a", 0.2595, 0.7697, 0.1037], ["O", "1a", 0.3262, 0.0966, 0.9266], ["O", "1a", 0.3262, 0.1236, 0.6029], ["O", "1a", 0.3715, 0.3675, 0.4244], ["O", "1a", 0.4616, 0.8784, 0.4325], ["O", "1a", 0.5168, 0.4064, 0.7727], ["O", "1a", 0.6661, 0.8966, 0.7709], ["O", "1a", 0.6373, 0.6094, 0.6006], ["O", "1a", 0.6685, 0.5882, 0.2958], ["O", "1a", 0.7396, 0.2764, 0.1077], ["O", "1a", 0.7705, 0.7749, 0.1086], ["O", "1a", 0.9125, 0.3148, 0.479], ["O", "1a", 0.977, 0.8007, 0.4851], ["O", "1a", 0.968, 0.5688, 0.9189], ["O", "1a", 1.0097, 0.055, 0.2988]], "relaxed_in": "r²SCAN", "starting_structure": "a guess, made by putting other elements into another crystal's structure, and relaxing or resizing it with learned potentials", "slab": {"atoms": 84, "thickness_A": 15.9, "surface_cell": {"a": 5.51, "b": 13.27, "gamma": 90.5}}}, "ground_state": {"method": "r²SCAN", "program": "dft", "energy_above_hull_meV_per_atom": 24, "magnetic_order": "ferromagnetic", "kind_of_order_is_decided_in_this_method": false}, "notes_on_the_results": {"notes": ["Relaxing forms new Bi–O bonds of 2.07 Å in place of severed ones.", "It moves O atoms by up to 1.4 Å, so the values are of a face that has rearranged, and may no longer end as it was cut.", "The slab has no gap. That may be because its faces have states of their own or charge passes between them, but also because its d or f electrons have filled other orbitals than in the crystal, so all its values are doubtful.", "HSE06 was run on a mesh that is coarse for a slab with no gap, so its band edges are less sure.", "The cut breaks 8.2 Bi–O (2.23 to 2.56 Å), 2.7 Mg–O (2.07 to 2.11 Å) and 2.7 Nb–O (1.88 to 2.02 Å) bonds per nm², besides 2.7 Bi–O (2.74 to 2.76 Å) contacts, for the two new faces together.", "The values leave out spin–orbit coupling, which takes the crystal's gap from 0.28 to 0.36 eV, and can move both band edges.", "Another cut of this face gives 0.86 J/m², as the mean of its two sides.", "The remaining notes are on the crystal's structure and ground state.", "The magnetic order is undecided, since the lowest states are too close to rank with confidence.", "In r²SCAN, a gap as narrow as this crystal's is often half the real one, or less."]}, "run_times": {"this_property": ["The learned potential PET-OMat, first guess at the structure, which DFT may not use (28 atoms): 7 s on 4 vCPUs (AMD EPYC).", "The learned potential PET-OMat, screening and relaxations of candidate slabs, 5 runs: from 2.0 min (at most 96 atoms, 1 face) to 6.6 min (at most 200 atoms, 5 faces) on 16 vCPUs (AMD EPYC), summing to 19 min.", "r²SCAN single point, 33 runs (spin-polarised): from 35 s (28 atoms, 16 k-points, cell with vacuum) to 23 min (112 atoms, 32 k-points, cell with vacuum) on 16 vCPUs, summing to 4.4 h.", "r²SCAN single point, 3 runs (168 atoms, 32 k-points, spin-polarised, cell with vacuum): 24 to 39 min each on 32 vCPUs (Intel Xeon), summing to 94 min.", "r²SCAN relaxation in a fixed cell, 12 runs (spin-polarised, cell with vacuum): from 82 s (28 atoms, 20 k-points, 7 steps) to 41 min (112 atoms, 15 k-points, 17 steps) on 16 vCPUs, summing to 2.2 h.", "r²SCAN relaxation in a fixed cell (168 atoms, 15 k-points, spin-polarised, cell with vacuum, 19 steps): 45 min on 32 vCPUs (Intel Xeon).", "HSE06 single point with band energies (28 atoms, 24 k-points, bands at 4 k-points, spin-polarised): 2.6 min on 16 vCPUs (Intel Xeon).", "PBEsol+U single point (28 atoms, 9 k-points, spin-polarised): 26 s on 4 vCPUs (AMD EPYC).", "HSE06 single point, 4 runs (spin-polarised): from 93 s (28 atoms, 24 k-points) to 20 min (56 atoms, 8 k-points, cell with vacuum) on 16 vCPUs, summing to 41 min.", "HSE06 single point (112 atoms, 6 k-points, spin-polarised, cell with vacuum): 31 min on 32 vCPUs (Intel Xeon).", "r²SCAN single point with band energies, 3 runs (spin-polarised): from 10 s (28 atoms, 24 k-points, bands at 1 k-point) to 21 min (84 atoms, 50 k-points, bands at 22 k-points, cell with vacuum) on 16 vCPUs, summing to 22 min.", "r²SCAN single point with band energies (168 atoms, 32 k-points, bands at 17 k-points, spin-polarised, cell with vacuum): 25 min on 32 vCPUs (Intel Xeon).", "Together these used 233 vCPU-hours.", "These runs were for 8 cuts of its faces together."]}}